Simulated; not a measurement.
{"formula": "CsLuP2S6", "space_group": "P-1", "property": "refractive index and optical absorption", "method": {"name": "r²SCAN+rVV10 by independent particles, moved to HSE06's gap, without excitons, local fields, phonons or spin–orbit coupling", "program": "dft", "known_error": "In our tests on 54 crystals with direct gaps over 1.2 eV, it missed the refractive index measured below the gap by 3% on average, while Abbe numbers were about a quarter too high, and absorption near the edge was often only half the measured."}, "notes": ["Local fields, which are strong in a molecule or a molecular ion, would lower the index most along its bonds, and can halve the birefringence.", "The onsets share the error of HSE06's gap. In our tests on 150 semiconductors to which it gave 1 to 4 eV, HSE06 missed the measured gap by 0.3 eV on average, and was up to about 1 eV too narrow in ionic ones.", "Coordinates of k are in the reciprocal axes of the conventional cell.", "The remaining notes are on the crystal's structure and ground state.", "The gap in r²SCAN+rVV10 is typically 20 to 30% too narrow, by our tests."], "structure": {"cell": {"a": 6.983, "b": 6.803, "c": 11.722, "alpha": 73.92, "beta": 81.66, "gamma": 87.59}, "sites": [["Cs", "2i", -0.0076, 0.1813, 0.2132], ["Lu", "2i", 0.4583, 0.691, 0.2669], ["P", "2i", 0.1608, 0.5038, 0.5051], ["P", "2i", 0.4741, 0.8457, 0.9895], ["S", "2i", 0.1772, 0.3735, 0.6815], ["S", "2i", 0.2196, 0.7546, 0.0957], ["S", "2i", 0.24, 0.8018, 0.4465], ["S", "2i", 0.2967, 0.3417, 0.3955], ["S", "2i", 0.3117, 0.33, 0.9365], ["S", "2i", 0.4875, 0.8926, 0.8096]], "relaxed_in": "r²SCAN+rVV10", "starting_structure": "a guess, made by putting other elements into another crystal's structure, and relaxing or resizing it with learned potentials"}, "values": {"refractive_index_at_long_wavelengths": 2.18, "electronic_permittivity": 4.74, "refractive_index_at_589_nm": 2.27, "refractive_index_at_589_nm_by_polarisation": {"at 21° from b": 2.17, "at 21° from a": 2.22, "at 28° from c": 2.4}, "birefringence_at_long_wavelengths": 0.204, "birefringence_at_589_nm": 0.236, "abbe_number": 19, "onset_of_direct_absorption_at_1_per_μm_eV": 3.75, "onset_above_band_gap_eV": 0.28, "onset_of_direct_absorption_at_10_per_μm_eV": 4.38, "direct_absorption_at_589_nm_per_μm": 0, "efficiency_of_an_ideal_solar_cell_0.5_μm_thick_by_direct_absorption_percent": 0.5}, "ground_state": {"method": "r²SCAN+rVV10", "program": "dft", "energy_above_hull_meV_per_atom": 0, "magnetic_order": "none"}, "notes_on_the_results": {"notes": ["Every transition is moved up by 0.72 eV, which makes the least direct gap 3.62 eV, as in HSE06. The band gap in HSE06 is 3.47 eV, and without phonons nothing is absorbed between the two.", "The transition across r²SCAN+rVV10's least direct gap, at the zone-boundary point k = (0, 0.5, 0.5), is weak: its Kane energy 2|p|²/m is 0.09 eV, as a mean over polarisations. The first transition at that point whose mean Kane energy is 1 eV or more lies 0.84 eV higher.", "Some polarisation reaches 1 per μm at 3.67 eV, and at 4.05 eV all of them do, a spread of 0.38 eV. The first polarisation lies at 54° from c and the last at 32° from b, 63° apart.", "Up to 11 eV, the mean ε₂, smoothed by 0.1 eV, has peaks of 5.9 at 5.7 eV and 6.8 at 8.8 eV."]}, "run_times": {"this_property": ["HSE06 single point with band energies (20 atoms, 24 k-points, bands at 6 k-points): 34 s on 32 vCPUs (Intel Xeon).", "r²SCAN+rVV10 single point with independent-particle optics (20 atoms, 36 k-points, 185 bands, k·p interpolation between the k-points): 46 s on 16 vCPUs (Intel Xeon).", "r²SCAN+rVV10 single point with independent-particle optics (20 atoms, 36 k-points, 1 k-point for the optics, 52 empty bands): 27 s on 16 vCPUs (Intel Xeon).", "Together these used 38 vCPU-minutes."]}}